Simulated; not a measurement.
{"material": "amorphous Hf₂Sc₂O₇ on 4H-SiC", "family": "amorphous insulators on GaN and silicon carbide", "design": {"channel": "4H-SiC", "host": "Sc", "guest": "Hf", "share": 0.5, "nitrogen": 0}, "what": "one periodic stack of amorphous Hf₂Sc₂O₇ and 4H-SiC(0001), with two interfaces", "formula": "Hf18Sc18C120H24O75Si120", "method": "Quenched from the melt with the learned potential PET-MAD, and partly relaxed in r²SCAN with the channel's inner planes held. The barriers use this stack's line-up, HSE06 edges for the channel, and dielectric-dependent PBE0 edges for the vibrating glass. The channel is two mirrored halves, whose backs are capped with hydrogen and face each other across a gap.", "check_against_measurements": {"summary": "Barriers for holes were compared with 18 photoemission values from three groups, mostly of simple oxides on GaN. A change of insulator within one group's values was 0.63 eV off, against 1.03 eV for predicting no change, but among the metal oxides alone it was hardly better than predicting no change. Barriers for electrons failed the same check (1.6 eV off, no better than no change), and oxynitrides, the interface's own dipole and the other properties are unchecked.", "properties": {"barrier for holes": {"bar": "missed, with an error in a change of 0.63 eV, where 0.5 was allowed and predicting no change gives 1.03", "least_change_taken_as_resolved": "0.65 eV"}}, "failed": {"barrier for electrons": "an error in a change of 1.63 eV, against a bar of 0.50 and 1.60 for predicting no change"}}, "known_limit": "Against 12 measured cases on GaN and SiC, ten of this method's conduction edges were within about 0.8 eV, as often high as low. MgO's was about 3 eV too low, and that of an oxide of Al and Ti 1.5 eV too high. So a change in the barrier for electrons between insulators was no better than predicting none.", "caveats": ["By our own rule, a cell is partly crystallised if its cations' strongest Bragg peak is over half a perfect crystal's. Glassy ones have 0.15 to 0.4 of it, and some lie between.", "The hybrid's gaps of these glasses can miss those of real films by about 2 eV either way. Silica's is 9.9 eV against a measured 8.9 (Afanas'ev and Stesmans, 2000), and MgO's barriers on GaN are 2.3 eV for holes and 0.1 for electrons, against a measured 1.2 and 2.8 (Supardan and colleagues, 2019)."], "against_photoemission": "This very pair wasn't compared. In the check's Al₂Hf₂O₇ on 4H-SiC, the insulator's conduction edge over the channel's valence edge is 0.24 eV below one group's measured value, and the barrier for holes is 1.01 eV above one group's measured value. In the check's HfO₂ on 4H-SiC, the insulator's conduction edge over the channel's valence edge is 0.23 eV above one group's measured value, and the barrier for holes is 0.57 eV above one group's measured value. This design may miss by another amount.", "quench_ps": 13.8, "partly_crystallised": false, "strongest_bragg_peak_of_the_cations": 0.447, "barriers_ev": {"electrons": 0.426, "holes": 2.517}, "r2scan_gap_at_one_k_point_ev": 2.821, "largest_force_left_ev_angstrom": 0.103, "structure_from_learned_potential": {"lattice_angstrom": [[9.228, 5.328, 0.0], [-9.228, 5.328, 0.0], [0.0, 0.0, 43.801]], "sites_fractional": [["Si", 0.9959, 0.4979, 0.6256], ["Si", 0.162, 0.8328, 0.6261], ["Si", 0.9906, 0.9923, 0.6253], ["Si", 0.1614, 0.3269, 0.6259], ["Si", 0.3296, 0.6685, 0.6266], ["Si", 0.3261, 0.1634, 0.6245], ["Si", 0.4937, 0.4991, 0.627], ["Si", 0.6616, 0.8303, 0.6274], ["Si", 0.4936, 0.0014, 0.627], ["Si", 0.661, 0.3308, 0.6251], ["Si", 0.8278, 0.6621, 0.6246], ["Si", 0.8317, 0.1669, 0.6273], ["C", 0.1627, 0.6656, 0.612], ["C", 0.3288, 0.9986, 0.6109], ["C", 0.1592, 0.1612, 0.611], ["C", 0.3275, 0.4987, 0.6124], ["C", 0.4969, 0.8346, 0.6126], ["C", 0.4947, 0.3326, 0.6117], ["C", 0.6615, 0.6641, 0.6116], ["C", 0.8273, 0.9981, 0.6122], ["C", 0.6634, 0.1647, 0.6124], ["C", 0.8294, 0.4965, 0.6111], ["C", 0.9949, 0.8293, 0.611], ["C", 0.9978, 0.3322, 0.6115], ["Si", 0.1661, 0.6664, 0.5685], ["Si", 0.3327, 0.9996, 0.5682], ["Si", 0.1652, 0.1656, 0.568], ["Si", 0.3322, 0.4999, 0.5687], ["Si", 0.4997, 0.8338, 0.5689], ["Si", 0.4992, 0.3336, 0.5684], ["Si", 0.6654, 0.6663, 0.5685], ["Si", 0.8319, 0.9997, 0.5687], ["Si", 0.6661, 0.1659, 0.5687], ["Si", 0.8328, 0.4993, 0.568], ["Si", 0.9993, 0.8328, 0.5681], ["Si", 0.9998, 0.3332, 0.5684], ["C", 0.1667, 0.5, 0.5539], ["C", 0.3333, 0.8333, 0.5539], ["C", 0.1667, 1.0, 0.5539], ["C", 0.3333, 0.3333, 0.5539], ["C", 0.5, 0.6667, 0.5539], ["C", 0.5, 0.1667, 0.5539], ["C", 0.6667, 0.5, 0.5539], ["C", 0.8333, 0.8333, 0.5539], ["C", 0.6667, 1.0, 0.5539], ["C", 0.8333, 0.3333, 0.5539], ["C", 0.0, 0.6667, 0.5539], ["C", 0.0, 0.1667, 0.5539], ["Si", 0.1667, 0.5, 0.5107], ["Si", 0.3333, 0.8333, 0.5107], ["Si", 0.1667, 1.0, 0.5107], ["Si", 0.3333, 0.3333, 0.5107], ["Si", 0.5, 0.6667, 0.5107], ["Si", 0.5, 0.1667, 0.5107], ["Si", 0.6667, 0.5, 0.5107], ["Si", 0.8333, 0.8333, 0.5107], ["Si", 0.6667, 1.0, 0.5107], ["Si", 0.8333, 0.3333, 0.5107], ["Si", 0.0, 0.6667, 0.5107], ["Si", 0.0, 0.1667, 0.5107], ["C", 0.1667, 0.6667, 0.4963], ["C", 0.3333, 0.0, 0.4963], ["C", 0.1667, 0.1667, 0.4963], ["C", 0.3333, 0.5, 0.4963], ["C", 0.5, 0.8333, 0.4963], ["C", 0.5, 0.3333, 0.4963], ["C", 0.6667, 0.6667, 0.4963], ["C", 0.8333, 0.0, 0.4963], ["C", 0.6667, 0.1667, 0.4963], ["C", 0.8333, 0.5, 0.4963], ["C", 0.0, 0.8333, 0.4963], ["C", 0.0, 0.3333, 0.4963], ["Si", 0.1667, 0.6667, 0.4532], ["Si", 0.3333, 0.0, 0.4532], ["Si", 0.1667, 0.1667, 0.4532], ["Si", 0.3333, 0.5, 0.4532], ["Si", 0.5, 0.8333, 0.4532], ["Si", 0.5, 0.3333, 0.4532], ["Si", 0.6667, 0.6667, 0.4532], ["Si", 0.8333, 0.0, 0.4532], ["Si", 0.6667, 0.1667, 0.4532], ["Si", 0.8333, 0.5, 0.4532], ["Si", 0.0, 0.8333, 0.4532], ["Si", 0.0, 0.3333, 0.4532], ["C", 1.0, 0.5, 0.439], ["C", 0.1667, 0.8333, 0.439], ["C", 0.0, 0.0, 0.439], ["C", 0.1667, 0.3333, 0.439], ["C", 0.3333, 0.6667, 0.439], ["C", 0.3333, 0.1667, 0.439], ["C", 0.5, 0.5, 0.439], ["C", 0.6667, 0.8333, 0.439], ["C", 0.5, 1.0, 0.439], ["C", 0.6667, 0.3333, 0.439], ["C", 0.8333, 0.6667, 0.439], ["C", 0.8333, 0.1667, 0.439], ["Si", 1.0, 0.5, 0.3957], ["Si", 0.1667, 0.8333, 0.3957], ["Si", 0.0, 0.0, 0.3957], ["Si", 0.1667, 0.3333, 0.3957], ["Si", 0.3333, 0.6667, 0.3957], ["Si", 0.3333, 0.1667, 0.3957], ["Si", 0.5, 0.5, 0.3957], ["Si", 0.6667, 0.8333, 0.3957], ["Si", 0.5, 1.0, 0.3957], ["Si", 0.6667, 0.3333, 0.3957], ["Si", 0.8333, 0.6667, 0.3957], ["Si", 0.8333, 0.1667, 0.3957], ["C", 0.1667, 0.6667, 0.3813], ["C", 0.3333, 0.0, 0.3813], ["C", 0.1667, 0.1667, 0.3813], ["C", 0.3333, 0.5, 0.3813], ["C", 0.5, 0.8333, 0.3813], ["C", 0.5, 0.3333, 0.3813], ["C", 0.6667, 0.6667, 0.3813], ["C", 0.8333, 0.0, 0.3813], ["C", 0.6667, 0.1667, 0.3813], ["C", 0.8333, 0.5, 0.3813], ["C", 0.0, 0.8333, 0.3813], ["C", 0.0, 0.3333, 0.3813], ["H", 0.1667, 0.6667, 0.3569], ["H", 0.3333, 0.0, 0.3569], ["H", 0.1667, 0.1667, 0.3569], ["H", 0.3333, 0.5, 0.3569], ["H", 0.5, 0.8333, 0.3569], ["H", 0.5, 0.3333, 0.3569], ["H", 0.6667, 0.6667, 0.3569], ["H", 0.8333, 0.0, 0.3569], ["H", 0.6667, 0.1667, 0.3569], ["H", 0.8333, 0.5, 0.3569], ["H", 0.0, 0.8333, 0.3569], ["H", 0.0, 0.3333, 0.3569], ["Si", 0.0003, 0.5021, 0.0004], ["Si", 0.1739, 0.8364, 0.0008], ["Si", 0.0024, 0.005, 0.0008], ["Si", 0.1755, 0.3429, 0.9991], ["Si", 0.337, 0.6711, 0.0011], ["Si", 0.3367, 0.1711, 0.9999], ["Si", 0.5055, 0.5075, 1.0], ["Si", 0.6701, 0.8374, 0.9992], ["Si", 0.5003, 0.0029, 0.9975], ["Si", 0.6679, 0.3378, 0.9982], ["Si", 0.8413, 0.6735, 0.9992], ["Si", 0.8369, 0.1684, 0.9994], ["C", 0.168, 0.6678, 0.0146], ["C", 0.3366, 0.0035, 0.0145], ["C", 0.1697, 0.1727, 0.0136], ["C", 0.3382, 0.5054, 0.015], ["C", 0.5031, 0.8384, 0.0138], ["C", 0.5037, 0.3384, 0.0138], ["C", 0.6737, 0.6721, 0.0138], ["C", 0.8357, 0.0031, 0.0148], ["C", 0.6686, 0.1701, 0.0123], ["C", 0.8342, 0.5031, 0.0139], ["C", 0.0062, 0.8385, 0.0141], ["C", 0.0039, 0.3365, 0.0137], ["Si", 0.1667, 0.6667, 0.0577], ["Si", 0.3342, 0.0006, 0.0573], ["Si", 0.1671, 0.168, 0.0571], ["Si", 0.334, 0.5007, 0.0577], ["Si", 0.5008, 0.8347, 0.057], ["Si", 0.501, 0.3342, 0.0571], ["Si", 0.6681, 0.6676, 0.0571], ["Si", 0.8335, 0.0004, 0.0575], ["Si", 0.6666, 0.1671, 0.0565], ["Si", 0.8328, 0.5002, 0.0572], ["Si", 0.0009, 0.8341, 0.0574], ["Si", 0.0008, 0.3337, 0.0571], ["C", 0.1667, 0.5, 0.0717], ["C", 0.3333, 0.8333, 0.0717], ["C", 0.1667, 1.0, 0.0717], ["C", 0.3333, 0.3333, 0.0717], ["C", 0.5, 0.6667, 0.0717], ["C", 0.5, 0.1667, 0.0717], ["C", 0.6667, 0.5, 0.0717], ["C", 0.8333, 0.8333, 0.0717], ["C", 0.6667, 1.0, 0.0717], ["C", 0.8333, 0.3333, 0.0717], ["C", 0.0, 0.6667, 0.0717], ["C", 0.0, 0.1667, 0.0717], ["Si", 0.1667, 0.5, 0.115], ["Si", 0.3333, 0.8333, 0.115], ["Si", 0.1667, 1.0, 0.115], ["Si", 0.3333, 0.3333, 0.115], ["Si", 0.5, 0.6667, 0.115], ["Si", 0.5, 0.1667, 0.115], ["Si", 0.6667, 0.5, 0.115], ["Si", 0.8333, 0.8333, 0.115], ["Si", 0.6667, 1.0, 0.115], ["Si", 0.8333, 0.3333, 0.115], ["Si", 0.0, 0.6667, 0.115], ["Si", 0.0, 0.1667, 0.115], ["C", 0.1667, 0.6667, 0.1294], ["C", 0.3333, 0.0, 0.1294], ["C", 0.1667, 0.1667, 0.1294], ["C", 0.3333, 0.5, 0.1294], ["C", 0.5, 0.8333, 0.1294], ["C", 0.5, 0.3333, 0.1294], ["C", 0.6667, 0.6667, 0.1294], ["C", 0.8333, 0.0, 0.1294], ["C", 0.6667, 0.1667, 0.1294], ["C", 0.8333, 0.5, 0.1294], ["C", 0.0, 0.8333, 0.1294], ["C", 0.0, 0.3333, 0.1294], ["Si", 0.1667, 0.6667, 0.1725], ["Si", 0.3333, 0.0, 0.1725], ["Si", 0.1667, 0.1667, 0.1725], ["Si", 0.3333, 0.5, 0.1725], ["Si", 0.5, 0.8333, 0.1725], ["Si", 0.5, 0.3333, 0.1725], ["Si", 0.6667, 0.6667, 0.1725], ["Si", 0.8333, 0.0, 0.1725], ["Si", 0.6667, 0.1667, 0.1725], ["Si", 0.8333, 0.5, 0.1725], ["Si", 0.0, 0.8333, 0.1725], ["Si", 0.0, 0.3333, 0.1725], ["C", 1.0, 0.5, 0.1867], ["C", 0.1667, 0.8333, 0.1867], ["C", 0.0, 0.0, 0.1867], ["C", 0.1667, 0.3333, 0.1867], ["C", 0.3333, 0.6667, 0.1867], ["C", 0.3333, 0.1667, 0.1867], ["C", 0.5, 0.5, 0.1867], ["C", 0.6667, 0.8333, 0.1867], ["C", 0.5, 1.0, 0.1867], ["C", 0.6667, 0.3333, 0.1867], ["C", 0.8333, 0.6667, 0.1867], ["C", 0.8333, 0.1667, 0.1867], ["Si", 1.0, 0.5, 0.2299], ["Si", 0.1667, 0.8333, 0.2299], ["Si", 0.0, 0.0, 0.2299], ["Si", 0.1667, 0.3333, 0.2299], ["Si", 0.3333, 0.6667, 0.2299], ["Si", 0.3333, 0.1667, 0.2299], ["Si", 0.5, 0.5, 0.2299], ["Si", 0.6667, 0.8333, 0.2299], ["Si", 0.5, 1.0, 0.2299], ["Si", 0.6667, 0.3333, 0.2299], ["Si", 0.8333, 0.6667, 0.2299], ["Si", 0.8333, 0.1667, 0.2299], ["C", 0.1667, 0.6667, 0.2443], ["C", 0.3333, 0.0, 0.2443], ["C", 0.1667, 0.1667, 0.2443], ["C", 0.3333, 0.5, 0.2443], ["C", 0.5, 0.8333, 0.2443], ["C", 0.5, 0.3333, 0.2443], ["C", 0.6667, 0.6667, 0.2443], ["C", 0.8333, 0.0, 0.2443], ["C", 0.6667, 0.1667, 0.2443], ["C", 0.8333, 0.5, 0.2443], ["C", 0.0, 0.8333, 0.2443], ["C", 0.0, 0.3333, 0.2443], ["H", 0.1667, 0.6667, 0.2688], ["H", 0.3333, 0.0, 0.2688], ["H", 0.1667, 0.1667, 0.2688], ["H", 0.3333, 0.5, 0.2688], ["H", 0.5, 0.8333, 0.2688], ["H", 0.5, 0.3333, 0.2688], ["H", 0.6667, 0.6667, 0.2688], ["H", 0.8333, 0.0, 0.2688], ["H", 0.6667, 0.1667, 0.2688], ["H", 0.8333, 0.5, 0.2688], ["H", 0.0, 0.8333, 0.2688], ["H", 0.0, 0.3333, 0.2688], ["O", 0.8291, 0.6337, 0.7223], ["Hf", 0.0564, 0.8874, 0.9343], ["O", 0.239, 0.4107, 0.8095], ["O", 0.9603, 0.5891, 0.8486], ["Sc", 0.306, 0.0422, 0.8696], ["Sc", 0.8778, 0.0237, 0.7525], ["O", 0.039, 0.2013, 0.7209], ["O", 0.1819, 0.8295, 0.9626], ["Sc", 0.4793, 0.1871, 0.6903], ["O", 0.6806, 0.8808, 0.7729], ["O", 0.6965, 0.098, 0.8477], ["O", 0.6163, 0.3704, 0.8316], ["Sc", 0.8087, 0.7944, 0.6907], ["O", 0.3375, 0.6852, 0.6644], ["Hf", 0.8251, 0.5307, 0.8137], ["O", 0.1812, 0.5306, 0.9141], ["O", 0.0315, 0.6562, 0.7878], ["Hf", 0.5251, 0.8905, 0.8725], ["Hf", 0.8312, 0.5045, 0.9338], ["O", 0.5682, 0.7902, 0.8368], ["O", 0.4404, 0.028, 0.7249], ["O", 0.2231, 0.0325, 0.9115], ["O", 0.4117, 0.9695, 0.8401], ["Hf", 0.4273, 0.6025, 0.697], ["O", 0.2455, 0.6568, 0.8453], ["O", 0.1419, 0.7653, 0.7281], ["Sc", 0.2036, 0.3397, 0.7481], ["O", 0.9802, 0.1747, 0.9088], ["O", 0.6249, 0.3554, 0.7211], ["O", 0.2953, 0.1592, 0.72], ["O", 0.9558, 0.0297, 0.8435], ["Sc", 0.7271, 0.2703, 0.7501], ["O", 0.1145, 0.8926, 0.8435], ["Hf", 0.372, 0.5299, 0.9321], ["O", 0.6712, 0.3482, 0.9597], ["O", 0.5028, 0.5224, 0.9633], ["Sc", 0.7137, 0.7621, 0.8046], ["O", 0.534, 0.0861, 0.78], ["O", 0.2066, 0.9478, 0.7832], ["O", 0.4082, 0.4124, 0.9045], ["Sc", 0.0103, 0.3357, 0.9364], ["O", 0.1679, 0.8365, 0.6631], ["Hf", 0.8814, 0.1276, 0.8688], ["O", 0.9038, 0.8642, 0.9058], ["Sc", 0.8118, 0.4859, 0.6905], ["O", 0.35, 0.7503, 0.7856], ["Sc", 0.0586, 0.5175, 0.8763], ["O", 0.8501, 0.1855, 0.6644], ["Hf", 0.535, 0.9227, 0.7548], ["O", 0.4854, 0.0036, 0.9603], ["O", 0.9884, 0.4951, 0.9628], ["O", 0.3172, 0.1627, 0.6621], ["Sc", 0.5874, 0.1603, 0.8239], ["O", 0.9969, 0.335, 0.8506], ["O", 0.8676, 0.6802, 0.9614], ["Hf", 0.6104, 0.5222, 0.7449], ["O", 0.4403, 0.7235, 0.906], ["O", 0.477, 0.0118, 0.6646], ["Sc", 0.4395, 0.1276, 0.932], ["O", 0.3424, 0.1733, 0.9633], ["O", 0.8255, 0.6527, 0.6622], ["O", 0.7802, 0.6752, 0.8372], ["O", 0.9855, 0.4897, 0.6636], ["O", 0.1512, 0.305, 0.6636], ["Hf", 0.1, 0.0435, 0.8119], ["Hf", 0.5543, 0.4251, 0.8762], ["O", 0.2037, 0.4978, 0.7124], ["O", 0.6618, 0.8175, 0.6646], ["O", 0.6538, 0.3305, 0.6627], ["O", 0.1014, 0.4434, 0.766], ["O", 0.9966, 0.9977, 0.963], ["O", 0.8862, 0.3855, 0.72], ["O", 0.407, 0.7632, 0.7242], ["Hf", 0.0158, 0.3401, 0.8043], ["O", 0.709, 0.9773, 0.8957], ["Hf", 0.3628, 0.1159, 0.7589], ["O", 0.458, 0.4978, 0.8456], ["Hf", 0.9816, 0.7698, 0.7535], ["O", 0.7302, 0.0914, 0.739], ["O", 0.335, 0.6744, 0.9635], ["Hf", 0.3843, 0.625, 0.8201], ["O", 0.9333, 0.8934, 0.7849], ["Sc", 0.135, 0.1165, 0.6905], ["O", 0.7438, 0.5528, 0.8973], ["O", 0.6249, 0.6903, 0.7187], ["Hf", 0.0069, 0.3388, 0.6916], ["Hf", 0.2731, 0.7529, 0.9274], ["O", 0.9842, 0.1596, 0.7878], ["O", 0.3026, 0.1776, 0.8354], ["Sc", 0.8209, 0.9846, 0.934], ["Sc", 0.3129, 0.8451, 0.6916], ["O", 0.3863, 0.9301, 0.9001], ["O", 0.4985, 0.22, 0.8874], ["O", 0.4029, 0.4521, 0.7307], ["O", 0.7743, 0.6203, 0.7778], ["O", 0.5179, 0.5785, 0.788], ["O", 0.0627, 0.7107, 0.9086], ["O", 0.2443, 0.2069, 0.7789], ["O", 0.8508, 0.166, 0.962], ["O", 0.1911, 0.3681, 0.9614], ["Sc", 0.2066, 0.7962, 0.8168], ["Sc", 0.9212, 0.7444, 0.8714], ["O", 0.6784, 0.847, 0.9626], ["O", 0.8174, 0.3397, 0.7952], ["O", 0.9586, 0.9222, 0.7246], ["O", 0.9793, 0.9741, 0.6629], ["Sc", 0.204, 0.6394, 0.7482], ["Hf", 0.4115, 0.3608, 0.8094], ["O", 0.48, 0.5038, 0.6642], ["O", 0.5202, 0.3241, 0.7741], ["O", 0.8939, 0.3942, 0.9066]]}, "structure_after_r2scan": {"lattice_angstrom": [[9.228, 5.328, 0.0], [-9.228, 5.328, 0.0], [0.0, 0.0, 43.801]], "sites_fractional": [["Si", 0.9964, 0.4963, 0.6257], ["Si", 0.1632, 0.8317, 0.6261], ["Si", 0.9918, 0.9913, 0.6253], ["Si", 0.1624, 0.3265, 0.6257], ["Si", 0.3303, 0.6665, 0.6265], ["Si", 0.328, 0.1635, 0.6241], ["Si", 0.4946, 0.4982, 0.6266], ["Si", 0.6635, 0.8297, 0.6272], ["Si", 0.4941, 0.9992, 0.6266], ["Si", 0.6612, 0.329, 0.6248], ["Si", 0.8284, 0.6607, 0.6246], ["Si", 0.8321, 0.165, 0.627], ["C", 0.1632, 0.6642, 0.6122], ["C", 0.3296, 0.9979, 0.6108], ["C", 0.1603, 0.1607, 0.6112], ["C", 0.3282, 0.4976, 0.6123], ["C", 0.4975, 0.8328, 0.6127], ["C", 0.4959, 0.3322, 0.6114], ["C", 0.6625, 0.6633, 0.6116], ["C", 0.8288, 0.9973, 0.612], ["C", 0.6638, 0.1631, 0.6123], ["C", 0.8299, 0.4952, 0.6112], ["C", 0.9958, 0.8283, 0.6112], ["C", 0.9982, 0.3311, 0.6116], ["Si", 0.1661, 0.6661, 0.5686], ["Si", 0.3327, 0.9994, 0.5681], ["Si", 0.1651, 0.1653, 0.5681], ["Si", 0.3322, 0.4997, 0.5686], ["Si", 0.4998, 0.8335, 0.5689], ["Si", 0.4994, 0.3335, 0.5682], ["Si", 0.6657, 0.6661, 0.5685], ["Si", 0.8323, 0.9995, 0.5687], ["Si", 0.6661, 0.1655, 0.5686], ["Si", 0.8328, 0.4991, 0.568], ["Si", 0.9995, 0.8325, 0.5682], ["Si", 0.9999, 0.333, 0.5684], ["C", 0.1667, 0.5, 0.5539], ["C", 0.3333, 0.8333, 0.5539], ["C", 0.1667, 1.0, 0.5539], ["C", 0.3333, 0.3333, 0.5539], ["C", 0.5, 0.6667, 0.5539], ["C", 0.5, 0.1667, 0.5539], ["C", 0.6667, 0.5, 0.5539], ["C", 0.8333, 0.8333, 0.5539], ["C", 0.6667, 1.0, 0.5539], ["C", 0.8333, 0.3333, 0.5539], ["C", 0.0, 0.6667, 0.5539], ["C", 0.0, 0.1667, 0.5539], ["Si", 0.1667, 0.5, 0.5107], ["Si", 0.3333, 0.8333, 0.5107], ["Si", 0.1667, 1.0, 0.5107], ["Si", 0.3333, 0.3333, 0.5107], ["Si", 0.5, 0.6667, 0.5107], ["Si", 0.5, 0.1667, 0.5107], ["Si", 0.6667, 0.5, 0.5107], ["Si", 0.8333, 0.8333, 0.5107], ["Si", 0.6667, 1.0, 0.5107], ["Si", 0.8333, 0.3333, 0.5107], ["Si", 0.0, 0.6667, 0.5107], ["Si", 0.0, 0.1667, 0.5107], ["C", 0.1667, 0.6667, 0.4963], ["C", 0.3333, 0.0, 0.4963], ["C", 0.1667, 0.1667, 0.4963], ["C", 0.3333, 0.5, 0.4963], ["C", 0.5, 0.8333, 0.4963], ["C", 0.5, 0.3333, 0.4963], ["C", 0.6667, 0.6667, 0.4963], ["C", 0.8333, 0.0, 0.4963], ["C", 0.6667, 0.1667, 0.4963], ["C", 0.8333, 0.5, 0.4963], ["C", 0.0, 0.8333, 0.4963], ["C", 0.0, 0.3333, 0.4963], ["Si", 0.1667, 0.6667, 0.4532], ["Si", 0.3333, 0.0, 0.4532], ["Si", 0.1667, 0.1667, 0.4532], ["Si", 0.3333, 0.5, 0.4532], ["Si", 0.5, 0.8333, 0.4532], ["Si", 0.5, 0.3333, 0.4532], ["Si", 0.6667, 0.6667, 0.4532], ["Si", 0.8333, 0.0, 0.4532], ["Si", 0.6667, 0.1667, 0.4532], ["Si", 0.8333, 0.5, 0.4532], ["Si", 0.0, 0.8333, 0.4532], ["Si", 0.0, 0.3333, 0.4532], ["C", 1.0, 0.5, 0.439], ["C", 0.1667, 0.8333, 0.439], ["C", 0.0, 0.0, 0.439], ["C", 0.1667, 0.3333, 0.439], ["C", 0.3333, 0.6667, 0.439], ["C", 0.3333, 0.1667, 0.439], ["C", 0.5, 0.5, 0.439], ["C", 0.6667, 0.8333, 0.439], ["C", 0.5, 1.0, 0.439], ["C", 0.6667, 0.3333, 0.439], ["C", 0.8333, 0.6667, 0.439], ["C", 0.8333, 0.1667, 0.439], ["Si", 1.0, 0.5, 0.3957], ["Si", 0.1667, 0.8333, 0.3957], ["Si", 0.0, 0.0, 0.3957], ["Si", 0.1667, 0.3333, 0.3957], ["Si", 0.3333, 0.6667, 0.3957], ["Si", 0.3333, 0.1667, 0.3957], ["Si", 0.5, 0.5, 0.3957], ["Si", 0.6667, 0.8333, 0.3957], ["Si", 0.5, 1.0, 0.3957], ["Si", 0.6667, 0.3333, 0.3957], ["Si", 0.8333, 0.6667, 0.3957], ["Si", 0.8333, 0.1667, 0.3957], ["C", 0.1667, 0.6667, 0.3813], ["C", 0.3333, 0.0, 0.3813], ["C", 0.1667, 0.1667, 0.3813], ["C", 0.3333, 0.5, 0.3813], ["C", 0.5, 0.8333, 0.3813], ["C", 0.5, 0.3333, 0.3813], ["C", 0.6667, 0.6667, 0.3813], ["C", 0.8333, 0.0, 0.3813], ["C", 0.6667, 0.1667, 0.3813], ["C", 0.8333, 0.5, 0.3813], ["C", 0.0, 0.8333, 0.3813], ["C", 0.0, 0.3333, 0.3813], ["H", 0.1667, 0.6667, 0.3569], ["H", 0.3333, 0.0, 0.3569], ["H", 0.1667, 0.1667, 0.3569], ["H", 0.3333, 0.5, 0.3569], ["H", 0.5, 0.8333, 0.3569], ["H", 0.5, 0.3333, 0.3569], ["H", 0.6667, 0.6667, 0.3569], ["H", 0.8333, 0.0, 0.3569], ["H", 0.6667, 0.1667, 0.3569], ["H", 0.8333, 0.5, 0.3569], ["H", 0.0, 0.8333, 0.3569], ["H", 0.0, 0.3333, 0.3569], ["Si", 0.0003, 0.5001, 0.0005], ["Si", 0.1742, 0.8346, 0.0007], ["Si", 0.002, 0.0026, 0.0009], ["Si", 0.1749, 0.3401, 0.9994], ["Si", 0.337, 0.6692, 0.0011], ["Si", 0.3365, 0.1691, 1.0], ["Si", 0.505, 0.5052, 0.0002], ["Si", 0.6692, 0.835, 0.9994], ["Si", 0.501, 0.0021, 0.998], ["Si", 0.6678, 0.3358, 0.9985], ["Si", 0.8407, 0.671, 0.9993], ["Si", 0.8363, 0.166, 0.9997], ["C", 0.1681, 0.6663, 0.0145], ["C", 0.3365, 0.002, 0.0145], ["C", 0.1693, 0.1703, 0.0136], ["C", 0.3379, 0.5037, 0.0149], ["C", 0.5027, 0.8367, 0.0137], ["C", 0.5033, 0.3364, 0.0138], ["C", 0.6732, 0.67, 0.0137], ["C", 0.8354, 0.001, 0.0148], ["C", 0.6692, 0.1689, 0.0126], ["C", 0.8344, 0.5015, 0.0139], ["C", 0.0062, 0.8365, 0.0139], ["C", 0.0037, 0.3347, 0.0136], ["Si", 0.1668, 0.6664, 0.0576], ["Si", 0.334, 0.0002, 0.0573], ["Si", 0.167, 0.1675, 0.0572], ["Si", 0.3339, 0.5004, 0.0576], ["Si", 0.5006, 0.8343, 0.0571], ["Si", 0.5009, 0.3339, 0.0571], ["Si", 0.6681, 0.6672, 0.0571], ["Si", 0.8334, 0.0001, 0.0575], ["Si", 0.6667, 0.1669, 0.0566], ["Si", 0.8328, 0.4999, 0.0572], ["Si", 0.001, 0.8337, 0.0574], ["Si", 0.0007, 0.3333, 0.0572], ["C", 0.1667, 0.5, 0.0717], ["C", 0.3333, 0.8333, 0.0717], ["C", 0.1667, 1.0, 0.0717], ["C", 0.3333, 0.3333, 0.0717], ["C", 0.5, 0.6667, 0.0717], ["C", 0.5, 0.1667, 0.0717], ["C", 0.6667, 0.5, 0.0717], ["C", 0.8333, 0.8333, 0.0717], ["C", 0.6667, 1.0, 0.0717], ["C", 0.8333, 0.3333, 0.0717], ["C", 0.0, 0.6667, 0.0717], ["C", 0.0, 0.1667, 0.0717], ["Si", 0.1667, 0.5, 0.115], ["Si", 0.3333, 0.8333, 0.115], ["Si", 0.1667, 1.0, 0.115], ["Si", 0.3333, 0.3333, 0.115], ["Si", 0.5, 0.6667, 0.115], ["Si", 0.5, 0.1667, 0.115], ["Si", 0.6667, 0.5, 0.115], ["Si", 0.8333, 0.8333, 0.115], ["Si", 0.6667, 1.0, 0.115], ["Si", 0.8333, 0.3333, 0.115], ["Si", 0.0, 0.6667, 0.115], ["Si", 0.0, 0.1667, 0.115], ["C", 0.1667, 0.6667, 0.1294], ["C", 0.3333, 0.0, 0.1294], ["C", 0.1667, 0.1667, 0.1294], ["C", 0.3333, 0.5, 0.1294], ["C", 0.5, 0.8333, 0.1294], ["C", 0.5, 0.3333, 0.1294], ["C", 0.6667, 0.6667, 0.1294], ["C", 0.8333, 0.0, 0.1294], ["C", 0.6667, 0.1667, 0.1294], ["C", 0.8333, 0.5, 0.1294], ["C", 0.0, 0.8333, 0.1294], ["C", 0.0, 0.3333, 0.1294], ["Si", 0.1667, 0.6667, 0.1725], ["Si", 0.3333, 0.0, 0.1725], ["Si", 0.1667, 0.1667, 0.1725], ["Si", 0.3333, 0.5, 0.1725], ["Si", 0.5, 0.8333, 0.1725], ["Si", 0.5, 0.3333, 0.1725], ["Si", 0.6667, 0.6667, 0.1725], ["Si", 0.8333, 0.0, 0.1725], ["Si", 0.6667, 0.1667, 0.1725], ["Si", 0.8333, 0.5, 0.1725], ["Si", 0.0, 0.8333, 0.1725], ["Si", 0.0, 0.3333, 0.1725], ["C", 1.0, 0.5, 0.1867], ["C", 0.1667, 0.8333, 0.1867], ["C", 0.0, 0.0, 0.1867], ["C", 0.1667, 0.3333, 0.1867], ["C", 0.3333, 0.6667, 0.1867], ["C", 0.3333, 0.1667, 0.1867], ["C", 0.5, 0.5, 0.1867], ["C", 0.6667, 0.8333, 0.1867], ["C", 0.5, 1.0, 0.1867], ["C", 0.6667, 0.3333, 0.1867], ["C", 0.8333, 0.6667, 0.1867], ["C", 0.8333, 0.1667, 0.1867], ["Si", 1.0, 0.5, 0.2299], ["Si", 0.1667, 0.8333, 0.2299], ["Si", 0.0, 0.0, 0.2299], ["Si", 0.1667, 0.3333, 0.2299], ["Si", 0.3333, 0.6667, 0.2299], ["Si", 0.3333, 0.1667, 0.2299], ["Si", 0.5, 0.5, 0.2299], ["Si", 0.6667, 0.8333, 0.2299], ["Si", 0.5, 1.0, 0.2299], ["Si", 0.6667, 0.3333, 0.2299], ["Si", 0.8333, 0.6667, 0.2299], ["Si", 0.8333, 0.1667, 0.2299], ["C", 0.1667, 0.6667, 0.2443], ["C", 0.3333, 0.0, 0.2443], ["C", 0.1667, 0.1667, 0.2443], ["C", 0.3333, 0.5, 0.2443], ["C", 0.5, 0.8333, 0.2443], ["C", 0.5, 0.3333, 0.2443], ["C", 0.6667, 0.6667, 0.2443], ["C", 0.8333, 0.0, 0.2443], ["C", 0.6667, 0.1667, 0.2443], ["C", 0.8333, 0.5, 0.2443], ["C", 0.0, 0.8333, 0.2443], ["C", 0.0, 0.3333, 0.2443], ["H", 0.1667, 0.6667, 0.2688], ["H", 0.3333, 0.0, 0.2688], ["H", 0.1667, 0.1667, 0.2688], ["H", 0.3333, 0.5, 0.2688], ["H", 0.5, 0.8333, 0.2688], ["H", 0.5, 0.3333, 0.2688], ["H", 0.6667, 0.6667, 0.2688], ["H", 0.8333, 0.0, 0.2688], ["H", 0.6667, 0.1667, 0.2688], ["H", 0.8333, 0.5, 0.2688], ["H", 0.0, 0.8333, 0.2688], ["H", 0.0, 0.3333, 0.2688], ["O", 0.8269, 0.6244, 0.7224], ["Hf", 0.0516, 0.8799, 0.9348], ["O", 0.236, 0.3973, 0.8079], ["O", 0.9549, 0.5764, 0.8488], ["Sc", 0.3004, 0.0294, 0.8701], ["Sc", 0.8753, 0.0149, 0.7526], ["O", 0.0398, 0.1945, 0.7208], ["O", 0.1825, 0.8262, 0.9623], ["Sc", 0.4799, 0.1786, 0.6899], ["O", 0.6779, 0.8673, 0.7722], ["O", 0.692, 0.0884, 0.8481], ["O", 0.6134, 0.3617, 0.8312], ["Sc", 0.8068, 0.7895, 0.6903], ["O", 0.3361, 0.6788, 0.6646], ["Hf", 0.8234, 0.5223, 0.8134], ["O", 0.1779, 0.5216, 0.914], ["O", 0.027, 0.6484, 0.7882], ["Hf", 0.5211, 0.8772, 0.8731], ["Hf", 0.8307, 0.5, 0.934], ["O", 0.5633, 0.7774, 0.8368], ["O", 0.4477, 0.0212, 0.7252], ["O", 0.22, 0.0227, 0.9118], ["O", 0.4051, 0.9531, 0.8411], ["Hf", 0.4202, 0.5894, 0.6971], ["O", 0.2378, 0.6405, 0.8447], ["O", 0.1413, 0.7602, 0.7284], ["Sc", 0.1969, 0.3321, 0.7496], ["O", 0.9761, 0.1678, 0.9088], ["O", 0.6227, 0.3481, 0.7204], ["O", 0.2918, 0.1364, 0.7191], ["O", 0.9594, 0.0278, 0.8431], ["Sc", 0.723, 0.262, 0.7503], ["O", 0.1104, 0.8813, 0.8437], ["Hf", 0.3697, 0.5202, 0.9326], ["O", 0.6723, 0.3462, 0.96], ["O", 0.5024, 0.5179, 0.9634], ["Sc", 0.7095, 0.7502, 0.8044], ["O", 0.5267, 0.0707, 0.7813], ["O", 0.2039, 0.9354, 0.7833], ["O", 0.4091, 0.4053, 0.9047], ["Sc", 0.0072, 0.3287, 0.9368], ["O", 0.1705, 0.8351, 0.6632], ["Hf", 0.8778, 0.1168, 0.869], ["O", 0.9019, 0.8568, 0.9056], ["Sc", 0.8108, 0.4801, 0.6901], ["O", 0.3484, 0.7404, 0.7857], ["Sc", 0.0537, 0.5042, 0.8762], ["O", 0.8497, 0.1806, 0.6642], ["Hf", 0.5323, 0.9125, 0.7553], ["O", 0.4888, 0.0049, 0.9607], ["O", 0.9887, 0.492, 0.9627], ["O", 0.322, 0.1648, 0.6617], ["Sc", 0.5764, 0.1466, 0.8254], ["O", 0.9942, 0.3233, 0.8508], ["O", 0.8678, 0.6771, 0.9613], ["Hf", 0.6058, 0.5118, 0.7443], ["O", 0.4356, 0.7114, 0.9056], ["O", 0.4772, 0.0065, 0.6645], ["Sc", 0.4351, 0.1192, 0.9324], ["O", 0.34, 0.169, 0.9632], ["O", 0.8253, 0.6491, 0.6622], ["O", 0.7776, 0.6655, 0.837], ["O", 0.9851, 0.4848, 0.6638], ["O", 0.1536, 0.3066, 0.6637], ["Hf", 0.099, 0.0332, 0.8117], ["Hf", 0.5515, 0.4149, 0.8758], ["O", 0.1992, 0.4901, 0.7132], ["O", 0.6673, 0.8194, 0.6643], ["O", 0.6532, 0.3258, 0.6625], ["O", 0.0969, 0.4388, 0.7669], ["O", 0.995, 0.9933, 0.9629], ["O", 0.8815, 0.3758, 0.72], ["O", 0.4057, 0.754, 0.7243], ["Hf", 0.011, 0.3299, 0.8046], ["O", 0.7062, 0.9645, 0.8957], ["Hf", 0.3601, 0.1025, 0.7587], ["O", 0.4504, 0.4834, 0.8452], ["Hf", 0.9777, 0.7613, 0.7533], ["O", 0.7293, 0.0839, 0.7404], ["O", 0.3336, 0.6689, 0.9634], ["Hf", 0.3796, 0.6118, 0.8201], ["O", 0.931, 0.884, 0.7854], ["Sc", 0.1416, 0.1185, 0.6895], ["O", 0.7403, 0.5422, 0.897], ["O", 0.619, 0.6763, 0.7178], ["Hf", 0.0033, 0.3311, 0.6915], ["Hf", 0.2662, 0.7408, 0.9276], ["O", 0.9859, 0.1541, 0.787], ["O", 0.3068, 0.1638, 0.8341], ["Sc", 0.8179, 0.9791, 0.9346], ["Sc", 0.3138, 0.8387, 0.6912], ["O", 0.3821, 0.9184, 0.9005], ["O", 0.4947, 0.2093, 0.8864], ["O", 0.3955, 0.4355, 0.7305], ["O", 0.7689, 0.6096, 0.7775], ["O", 0.5146, 0.5658, 0.7877], ["O", 0.0547, 0.6995, 0.9091], ["O", 0.2427, 0.1947, 0.7781], ["O", 0.8488, 0.161, 0.9622], ["O", 0.1891, 0.3625, 0.9615], ["Sc", 0.2038, 0.7858, 0.8169], ["Sc", 0.9163, 0.7319, 0.8719], ["O", 0.6759, 0.8417, 0.9627], ["O", 0.8158, 0.3318, 0.7949], ["O", 0.9514, 0.9106, 0.7253], ["O", 0.9826, 0.9742, 0.663], ["Sc", 0.2019, 0.6329, 0.7482], ["Hf", 0.4102, 0.3494, 0.8086], ["O", 0.4804, 0.5011, 0.6638], ["O", 0.5189, 0.3108, 0.7733], ["O", 0.89, 0.3855, 0.9071]]}, "definitions": "The barrier for holes is the channel's valence edge less the insulator's, and that for electrons is the insulator's conduction edge less the channel's. By our own rule, the glass's valence edge passes over one filled level for every 20 anions, which in oxides usually puts it 0.2 to 0.7 eV under the highest, and with nitrogen can put it further. Its conduction edge passes over up to as many empty levels that are spread over fewer than ten atoms.", "run_times": ["r²SCAN and HSE06 on the channel's crystal (8 atoms): 8 s on 16 vCPUs (Intel Xeon).", "melt, quench and vibrations of the glass with PET-MAD, 6 runs (99 atoms): 1,914 to 2,050 s each on 4 vCPUs (AMD EPYC).", "r²SCAN relaxation of the glass in the DFT code, 6 runs (99 atoms): 105 to 473 s each on 16 vCPUs (AMD EPYC, Intel Xeon).", "levels of the glass in the DFT code, once with HSE06 and twice with dielectric-dependent PBE0, 6 runs (99 atoms): 345 to 867 s each on 16 vCPUs (AMD EPYC, Intel Xeon).", "melt and quench of the insulator on the channel with PET-MAD, 10 runs (279 atoms): 714 to 1,307 s each on 16 vCPUs (AMD EPYC, Intel Xeon).", "r²SCAN relaxation of the stack in the DFT code, 10 runs (375 atoms): 202 to 486 s each on 16 vCPUs (AMD EPYC)."]}